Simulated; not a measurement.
{"material": "amorphous SiO₂/largely crystalline HfO₂ with an oxide layer of 75% Po and 25% Dy", "family": "dipole layers between amorphous silica and largely crystalline hafnia", "design": {"dopant": "Dy", "codopant": "Po", "share": 75}, "added_cations_1e14_per_cm2": {"Dy": 1.81, "Po": 5.44}, "method": "Learned potentials made this structure. NEP89 quenched the two films, and PET-MAD relaxed them, and then, with every mass set to 25 u, melted the middle of the stack at 5000 K, held it at 3200 K for 4.5 ps, cooled it to 1400 K in 9 ps and then to 100 K, and relaxed it. r²SCAN in our DFT code at 500 eV (PAW, Γ point, dipole correction) then relaxed it for up to 12 steps, towards 0.12 eV/Å. Atoms tagged 0 stayed where the potentials put them, and those tagged 2 moved as one body. The undoped stacks' and crystalline oxides' values were calculated beforehand in our DFT code, with the same PAW files. A threshold shift is the vacuum step of a blank, which is the same stack with a layer of HfO₂, less this stack's. The learned potential is poor for open 4f shells, so it melted Y in place of Dy, and only the DFT relaxation tells the two apart. There Dy is trivalent, with its 4f electrons held in the core, so their levels are left out of the gap.", "check_against_measurements": "This method missed its check: for six elements, differences between mean shifts were 0.32 V off, where 0.25 was allowed and predicting no change gives 0.44. That supports a large change's direction, and not its size. The other quantities are unchecked. Measured with Dy alone, in other stacks: about −0.25 V from a 1 nm cap, of which an unknown share reached the interface (Van Elshocht et al., Journal of Vacuum Science and Technology B 27, 209, 2009). No measured shift was compared for Po.", "limits": "There is no silicon channel, gate metal or fixed charge, and the layer was put at the interface by hand. The potentials have no explicit long-range electrostatics. PET-MAD's energies favour large dipoles more than r²SCAN's do, so it probably exaggerates differences between layers. The slab's free faces can set its gap. The melt's height is fixed by an assumed volume for each oxide, which the added thickness mostly repeats.", "note": "This is one small glass. Its step scatters from glass to glass by 0.6 to 1.2 V, depending on the layer, so only the mean of many is a prediction. A state's shares are as our DFT code divides it among the atoms, and another division would give other shares.", "caution": "Some of these results are doubtful; see the notes after them.", "zero_of_the_shifts": "The blank only adds HfO₂ to HfO₂, which should shift nothing, yet its vacuum step lies 0.26 ± 0.05 V from that of the stack with no layer, for an unknown cause. So the zero of these shifts is unsure by about that much, and those from the blank were mostly more negative than the measured ones.", "threshold_shift_of_all_cells_V": {"mean": -0.756, "standard_error": 0.068, "cells": 127, "mean_from_the_stack_with_no_layer": -0.495}, "r2SCAN": {"vacuum_step_hafnia_less_silica_eV": -1.153, "slab_gap_eV": 2.712, "highest_filled_state_shares": {"Si": 0.0, "O": 0.95, "Hf": 0.04, "Po": 0.01, "Dy": 0.0}, "lowest_empty_state_shares": {"Si": 0.01, "O": 0.47, "Hf": 0.02, "Po": 0.48, "Dy": 0.0}, "threshold_shift_V": -0.266, "largest_force_left_eV_per_angstrom": 0.392, "dopants": {"Dy": {"effective_coordination_number": 6.36, "oxygen_bond_angstrom": 2.314, "share_of_its_oxygens_on_Si": 0.29, "share_of_its_oxygens_on_Hf": 0.71}, "Po": {"effective_coordination_number": 4.11, "oxygen_bond_angstrom": 2.122, "share_of_its_oxygens_on_Si": 0.54, "share_of_its_oxygens_on_Hf": 0.5}}, "Si_O_Si_bridges": 40, "oxygens_on_one_Si": 17, "O_O_bonds": 0}, "structure_from_the_learned_potentials": {"cell_angstrom": [10.5, 10.5, 30.0], "elements": "Si O O Si Si Si Si O O Si Si O Si O O O O O O Si O O Si O O O O Si O Si O Si O O O O O O Si O O O Si O Si O Si Si O Si O Si Si O O Si O O O O O O O Si O Si O O O O O O O O O Hf Hf Hf O O O Hf O Hf O Hf O Hf Hf Hf O O O Hf O O Hf Hf O O Hf Hf O O O Hf O O Hf O O Hf O O O O O Hf Hf O O Hf O O Hf O O Hf Hf O O O O O O O O O O O Hf O O O O O O Po O Dy Po Po O O Po O O O O O O Dy O O Po Po O", "tags": "00011000001101010111011001100101111101110100111110001101111001001010101012121222221222212211211211212121112211121121212211221222211121121121112211111111111111111111111", "positions_angstrom": [[0.76, 0.581, 6.17], [4.452, 4.374, 8.336], [8.65, 3.185, 7.059], [5.474, 1.917, 15.642], [9.033, 4.146, 10.776], [4.683, 7.5, 6.869], [5.706, 1.906, 6.262], [0.191, 9.733, 6.876], [2.17, 0.05, 5.517], [8.631, 1.666, 6.47], [6.49, 6.257, 10.886], [3.058, 5.951, 9.933], [9.533, 9.768, 8.019], [1.669, 6.859, 15.069], [4.379, 6.017, 6.256], [8.273, 4.058, 13.891], [1.183, 1.844, 7.095], [4.0, 10.03, 12.114], [8.461, 2.65, 11.156], [0.364, 0.16, 10.725], [5.341, 3.475, 5.997], [5.603, 10.071, 9.597], [6.551, 9.77, 15.609], [3.704, 10.429, 7.772], [3.813, 7.754, 8.225], [6.68, 10.497, 18.872], [7.765, 5.07, 11.141], [9.352, 4.511, 7.662], [2.787, 3.875, 6.359], [0.364, 6.071, 15.557], [4.206, 8.718, 5.879], [9.934, 3.896, 13.484], [0.001, 9.902, 9.341], [10.114, 7.096, 18.994], [8.458, 1.191, 13.535], [9.378, 0.242, 11.333], [7.197, 1.58, 5.719], [6.648, 6.867, 12.4], [4.019, 4.655, 9.909], [8.022, 10.427, 15.874], [8.646, 0.603, 7.712], [6.033, 2.126, 14.152], [1.56, 3.396, 7.306], [2.054, 3.38, 8.851], [3.672, 7.43, 9.774], [7.27, 6.806, 18.74], [2.856, 7.769, 14.492], [2.479, 2.395, 10.063], [1.268, 9.924, 11.86], [7.62, 7.162, 8.018], [9.89, 1.242, 5.476], [4.726, 0.668, 8.802], [8.29, 1.218, 11.964], [6.51, 2.387, 16.809], [8.622, 8.436, 8.015], [2.654, 9.098, 11.862], [7.227, 6.88, 9.553], [3.684, 1.368, 9.801], [5.312, 0.325, 15.853], [9.582, 4.357, 9.259], [0.354, 4.46, 7.027], [2.68, 8.535, 10.352], [4.675, 0.869, 5.542], [4.265, 4.461, 6.711], [6.717, 0.928, 11.629], [3.661, 10.243, 6.147], [3.316, 3.537, 10.896], [8.454, 5.859, 7.434], [0.125, 4.956, 14.447], [5.608, 1.663, 7.879], [4.106, 2.762, 15.807], [6.298, 7.531, 7.131], [2.226, 5.638, 20.156], [6.409, 1.764, 24.521], [7.417, 5.228, 20.736], [4.971, 1.763, 22.996], [5.815, 1.863, 19.045], [10.227, 5.258, 22.991], [6.084, 0.012, 22.709], [8.854, 5.257, 24.46], [3.558, 7.018, 22.516], [10.221, 1.762, 22.992], [9.62, 3.784, 18.657], [4.969, 8.764, 23.001], [3.556, 0.016, 22.513], [7.557, 0.011, 24.093], [8.816, 3.503, 22.508], [3.53, 7.186, 20.416], [7.559, 7.01, 24.094], [7.56, 3.508, 24.091], [4.756, 1.762, 20.844], [0.969, 0.975, 16.528], [3.598, 8.768, 24.473], [9.815, 1.053, 15.044], [10.297, 9.582, 14.95], [8.809, 7.013, 22.509], [3.412, 0.068, 20.228], [8.295, 10.478, 20.375], [1.157, 8.763, 24.521], [9.994, 5.174, 20.812], [2.307, 7.013, 24.098], [8.572, 3.478, 20.475], [6.092, 3.511, 22.7], [7.38, 8.649, 20.39], [9.631, 10.314, 18.87], [3.207, 3.471, 20.323], [0.843, 3.51, 22.7], [6.415, 5.259, 24.521], [0.634, 5.218, 19.001], [2.84, 9.274, 14.998], [6.414, 9.092, 14.136], [2.308, 3.51, 24.095], [1.767, 10.486, 18.924], [9.81, 8.778, 20.951], [0.836, 7.012, 22.707], [2.134, 8.653, 20.623], [0.834, 0.014, 22.707], [8.549, 6.966, 20.379], [2.304, 0.014, 24.097], [8.85, 8.763, 24.464], [4.804, 8.812, 20.868], [5.94, 5.278, 19.289], [3.6, 1.763, 24.47], [3.565, 3.509, 22.512], [0.587, 8.883, 19.411], [6.084, 7.014, 22.71], [1.163, 5.26, 24.521], [10.221, 8.763, 22.993], [4.976, 5.26, 22.997], [6.416, 8.506, 16.653], [4.231, 6.974, 14.927], [9.881, 1.846, 20.766], [8.806, 0.013, 22.507], [4.7, 5.327, 20.926], [7.2, 3.594, 18.779], [6.41, 8.762, 24.524], [9.281, 2.187, 16.651], [4.093, 1.078, 18.523], [1.157, 1.766, 24.522], [9.443, 6.926, 15.562], [5.944, 8.55, 18.764], [2.22, 1.754, 20.583], [3.603, 5.262, 24.466], [8.85, 1.757, 24.466], [7.358, 1.813, 20.518], [5.403, 4.994, 10.708], [3.931, 9.082, 18.587], [2.619, 10.207, 16.906], [10.164, 4.355, 11.928], [0.547, 1.788, 18.793], [5.896, 9.492, 11.572], [6.482, 3.626, 12.867], [1.139, 1.599, 10.517], [4.659, 3.686, 18.909], [8.162, 3.793, 16.956], [0.673, 5.457, 16.996], [5.373, 4.868, 14.111], [4.711, 6.781, 18.816], [1.8, 3.572, 18.82], [5.078, 7.493, 10.604], [1.078, 8.651, 17.309], [6.421, 6.97, 14.554], [2.702, 7.841, 12.872], [5.961, 5.287, 16.695], [9.515, 8.771, 16.59], [4.171, 4.863, 15.911], [0.1, 2.497, 13.874]]}, "structure_after_r2SCAN": {"cell_angstrom": [10.5, 10.5, 30.0], "elements": "Si O O Si Si Si Si O O Si Si O Si O O O O O O Si O O Si O O O O Si O Si O Si O O O O O O Si O O O Si O Si O Si Si O Si O Si Si O O Si O O O O O O O Si O Si O O O O O O O O O Hf Hf Hf O O O Hf O Hf O Hf O Hf Hf Hf O O O Hf O O Hf Hf O O Hf Hf O O O Hf O O Hf O O Hf O O O O O Hf Hf O O Hf O O Hf O O Hf Hf O O O O O O O O O O O Hf O O O O O O Po O Dy Po Po O O Po O O O O O O Dy O O Po Po O", "tags": "00011000001101010111011001100101111101110100111110001101111001001010101012121222221222212211211211212121112211121121212211221222211121121121112211111111111111111111111", "positions_angstrom": [[0.76, 0.581, 6.17], [4.452, 4.374, 8.336], [8.65, 3.185, 7.059], [5.278, 2.44, 15.487], [8.897, 4.218, 10.707], [4.683, 7.5, 6.869], [5.706, 1.906, 6.262], [0.191, 9.733, 6.876], [2.17, 0.05, 5.517], [8.631, 1.666, 6.47], [6.407, 6.352, 10.872], [3.055, 5.955, 9.933], [9.533, 9.768, 8.019], [1.393, 7.425, 15.39], [4.379, 6.017, 6.256], [8.26, 4.653, 14.085], [1.183, 1.844, 7.095], [3.93, 10.102, 12.108], [8.162, 2.78, 10.828], [0.278, 0.274, 10.75], [5.341, 3.475, 5.997], [5.627, 10.138, 9.642], [6.334, 10.265, 15.423], [3.704, 10.429, 7.772], [3.813, 7.754, 8.225], [6.448, 11.252, 18.642], [7.79, 5.299, 11.117], [9.352, 4.511, 7.662], [2.787, 3.875, 6.359], [-0.034, 6.681, 15.293], [4.206, 8.718, 5.879], [9.856, 4.478, 13.486], [-0.097, 9.968, 9.393], [9.825, 7.86, 18.73], [8.562, 2.043, 13.345], [9.33, 0.488, 11.411], [7.197, 1.58, 5.719], [6.435, 6.689, 12.538], [4.017, 4.66, 9.898], [7.815, 10.927, 15.564], [8.646, 0.603, 7.712], [5.934, 2.563, 14.039], [1.56, 3.396, 7.306], [2.054, 3.38, 8.851], [3.665, 7.439, 9.786], [7.027, 7.596, 18.603], [2.672, 8.123, 14.674], [2.482, 2.412, 10.068], [1.19, 9.989, 11.832], [7.62, 7.162, 8.018], [9.89, 1.242, 5.476], [4.726, 0.668, 8.802], [8.207, 1.539, 11.885], [6.189, 3.073, 16.693], [8.622, 8.436, 8.015], [2.577, 9.177, 11.888], [7.165, 6.988, 9.547], [3.666, 1.368, 9.789], [5.136, 0.84, 15.73], [9.582, 4.357, 9.259], [0.354, 4.46, 7.027], [2.664, 8.509, 10.422], [4.675, 0.869, 5.542], [4.265, 4.461, 6.711], [6.698, 0.948, 11.824], [3.661, 10.243, 6.147], [3.324, 3.55, 10.893], [8.454, 5.859, 7.434], [-0.005, 5.903, 13.888], [5.608, 1.663, 7.879], [3.844, 3.186, 15.674], [6.298, 7.531, 7.131], [1.863, 6.602, 19.733], [6.114, 2.544, 24.327], [7.15, 6.006, 20.572], [4.676, 2.542, 22.801], [5.607, 2.567, 18.806], [9.932, 6.038, 22.797], [5.788, 0.791, 22.514], [8.559, 6.037, 24.265], [3.262, 7.798, 22.322], [9.926, 2.542, 22.798], [9.305, 4.443, 18.548], [4.674, 9.544, 22.807], [3.26, 0.796, 22.319], [7.262, 0.791, 23.899], [8.521, 4.282, 22.314], [3.23, 7.919, 20.26], [7.264, 7.79, 23.899], [7.265, 4.287, 23.897], [4.461, 2.664, 20.596], [0.7, 1.676, 16.473], [3.303, 9.548, 24.279], [9.699, 1.785, 15.053], [10.228, 10.326, 14.782], [8.514, 7.792, 22.315], [3.12, 0.837, 20.057], [8.071, 11.242, 20.199], [0.862, 9.543, 24.326], [9.73, 5.948, 20.582], [2.011, 7.792, 23.904], [8.244, 4.194, 20.322], [5.797, 4.291, 22.506], [7.116, 9.434, 20.248], [9.39, 11.034, 18.685], [2.948, 4.176, 20.106], [0.548, 4.29, 22.506], [6.12, 6.038, 24.327], [0.251, 5.966, 18.748], [2.874, 9.637, 15.119], [6.142, 9.429, 14.025], [2.013, 4.29, 23.9], [1.533, 11.243, 18.747], [9.563, 9.513, 20.751], [0.541, 7.792, 22.513], [1.908, 9.459, 20.437], [0.539, 0.793, 22.513], [8.306, 7.745, 20.205], [2.009, 0.793, 23.903], [8.555, 9.542, 24.27], [4.517, 9.626, 20.62], [5.722, 6.073, 19.098], [3.304, 2.543, 24.275], [3.27, 4.289, 22.318], [0.355, 9.633, 19.21], [5.789, 7.793, 22.516], [0.868, 6.04, 24.326], [9.926, 9.543, 22.799], [4.68, 6.04, 22.802], [6.208, 9.074, 16.54], [3.961, 7.221, 15.09], [9.568, 2.569, 20.585], [8.511, 0.793, 22.312], [4.351, 5.989, 20.686], [6.89, 4.326, 18.658], [6.115, 9.541, 24.329], [8.882, 2.724, 16.683], [3.811, 1.88, 18.355], [0.862, 2.546, 24.328], [9.142, 7.686, 15.244], [5.698, 9.309, 18.646], [1.92, 2.532, 20.409], [3.308, 6.041, 24.271], [8.554, 2.537, 24.272], [7.047, 2.523, 20.36], [5.421, 5.013, 10.651], [3.681, 9.903, 18.278], [2.495, 10.89, 16.78], [9.999, 4.322, 11.891], [0.262, 2.517, 18.567], [5.842, 9.626, 11.642], [6.466, 4.282, 13.051], [1.123, 1.668, 10.537], [4.297, 4.542, 18.452], [7.99, 4.459, 16.846], [-0.222, 5.807, 16.649], [5.471, 5.169, 14.547], [4.474, 7.598, 18.704], [1.514, 4.366, 18.615], [5.056, 7.512, 10.642], [0.886, 9.376, 17.184], [6.114, 7.331, 14.814], [2.506, 8.061, 13.051], [5.766, 6.006, 16.858], [9.376, 9.454, 16.334], [3.98, 5.15, 16.335], [0.138, 3.343, 14.283]]}, "notes_on_the_results": {"known_limit": "Where our DFT code holds a lanthanide's 4f shell in the core, it uses pslibrary's PAW files with an added f projector. That projector was set by agreement with VASP, so a repeat in VASP isn't wholly independent. "}, "run_times": ["melt and quench of 2 cells with the learned potential PET-MAD, 64 runs (167 atoms): 2,096 to 4,806 s each on 4 vCPUs (AMD EPYC, Intel Xeon).", "r²SCAN relaxation in our DFT code, 128 runs (167 atoms): 538 to 2,374 s each on 16 vCPUs (AMD EPYC, Intel Xeon).", "HSE06 single point in our DFT code, 4 runs (167 atoms): 766 to 1,958 s each on 16 vCPUs (AMD EPYC, Intel Xeon)."]}